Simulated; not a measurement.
{"formula": "Ag3Au4Al", "space_group": "P4/mmm", "property": "relaxed structure and formation energy", "method": {"name": "r²SCAN", "program": "dft", "known_error": "On alloys and other crystals with few anions or none in our tests, it missed measured formation enthalpies by 0.05 eV per atom and volumes by 1.5% on average. Its competing phases and elements may have used any of our builds. Put on one zero, their energies agreed within 0.13 meV per atom in nine of ten, but about one magnetic run in fifty ended in another state."}, "notes": ["A learned potential took the relaxation's first steps, and DFT finished it. No distortion of lower symmetry was looked for, except any that an order of spins or orbitals brings, so the crystal may be unstable against one.", "The values with spin–orbit coupling rest on a further run, with no atom moved. All the others leave it out.", "The hull is built from a list of measured and predicted phases of these elements, in the same method. Most of those were relaxed by a learned potential and then loosely by DFT, which in a few left the potential's cell as it was.", "In our tests the cohesive energies of 22 transition metals missed by 0.4 eV per atom on average, and a compound carries its elements' errors in proportion.", "The states at the Fermi level are averaged over about 0.1 eV.", "A label such as Ag1 counts that element's sites, in the structure's order.", "The formation energy is relative to fcc Ag, fcc Au and fcc Al.", "Our list of phases has no other structure of this formula, so none was compared."], "structure": {"cell": {"a": 2.971, "c": 15.455}, "sites": [["Ag", "1a", 0, 0, 0], ["Ag", "2g", 0, 0, 0.2575], ["Au", "2h", 0.5, 0.5, 0.1288], ["Au", "2h", 0.5, 0.5, 0.392], ["Al", "1b", 0, 0, 0.5]], "relaxed_in": "r²SCAN", "before_relaxation": {"source": "a calculated one from the Alexandria database", "space_group": "P4/mmm", "cell": {"a": 2.986, "c": 15.77}, "sites": [["Ag", "1a", 0, 0, 0], ["Ag", "2g", 0, 0, 0.2582], ["Au", "2h", 0.5, 0.5, 0.1293], ["Au", "2h", 0.5, 0.5, 0.3927], ["Al", "1b", 0, 0, 0.5]]}}, "values": {"formation_energy_eV_per_atom": -0.152, "energy_above_hull_meV_per_atom": 16, "cohesive_energy_eV_per_atom": 3.39, "band_gap_eV": 0.0, "states_at_fermi_level_per_eV_per_atom": 0.25, "unenhanced_sommerfeld_coefficient_mJ_per_K2_per_mol_of_atoms": 0.59, "density_g_per_cm3": 13.86, "volume_Å3_per_atom": 17.05, "magnetic_order": "none", "formation_energy_with_spin_orbit_eV_per_atom": -0.156, "band_gap_with_spin_orbit_eV": 0.0, "states_at_fermi_level_with_spin_orbit_per_eV_per_atom": 0.26, "dimensions_of_bonding": 3, "is_polar": false, "nearest_neighbours_Å": {"Au–Al": 2.68, "Ag–Au": 2.89}, "neighbours": {"Ag1": "8 Au at 2.89 Å and 4 Ag at 2.97 Å [cuboctahedron]", "Ag2": "8 Au (4 at 2.89 and 4 at 2.96 Å) and 4 Ag at 2.97 Å [cuboctahedron]", "Au1": "8 Ag at 2.89 Å and 4 Au at 2.97 Å [cuboctahedron]", "Au2": "4 Al at 2.68 Å, 4 Ag at 2.96 Å and 4 Au at 2.97 Å", "Al": "8 Au at 2.68 Å and 4 Al at 2.97 Å [distorted cuboctahedron]"}, "shortest_distances_of_other_pairs_Å": {"Ag–Al": 3.75}, "lowest_mixture_of_other_formulas": [{"formula": "Ag4Au3", "space_group": "Immm", "share_of_atoms": 0.656, "formation_energy_eV_per_atom": -0.074, "structure_is_from": "Alexandria"}, {"formula": "Au7Al4", "space_group": "P2_1/m", "share_of_atoms": 0.344, "formation_energy_eV_per_atom": -0.349, "structure_is_from": "our own calculations"}], "energy_above_that_mixture_meV_per_atom": 16}, "notes_on_the_results": {"notes": ["The relaxed crystal is itself among the listed phases, one from Alexandria.", "No lower state came from starting with parallel spins."]}, "run_times": {"relaxation_and_ground_state": ["The learned potential PET-MAD, first guess at the structure, which DFT may not use (8 atoms): 17 s on 4 vCPUs (AMD EPYC).", "r²SCAN single point, 5 runs (8 atoms): from 7 s (64 k-points, spin-polarised) to 15 s (288 k-points, spin-polarised, light settings) on 4 vCPUs (AMD EPYC), summing to 57 s.", "r²SCAN relaxation (8 atoms, 288 k-points, 6 steps): 18 s on 4 vCPUs (AMD EPYC).", "r²SCAN relaxation (8 atoms, 676 k-points, 6 steps): 15 s on 16 vCPUs (AMD EPYC).", "r²SCAN single point with band energies (8 atoms, 507 k-points, bands at 169 k-points): 9 s on 16 vCPUs (AMD EPYC).", "r²SCAN single point with density of states (8 atoms, 162 k-points, 1,296-point k-mesh for the density of states): 20 s on 4 vCPUs (AMD EPYC).", "r²SCAN+SOC single point with density of states (8 atoms, 162 k-points, 1,296-point k-mesh for the density of states): 23 s on 16 vCPUs (AMD EPYC).", "Together these used 20 vCPU-minutes."]}}